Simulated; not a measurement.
{"formula": "KAg5F6", "space_group": "C2/m", "property": "refractive index and optical absorption", "method": {"name": "r²SCAN by independent particles, moved to HSE06's gap, without excitons, local fields, phonons or spin–orbit coupling", "program": "dft", "known_error": "In our tests on 54 crystals with direct gaps over 1.2 eV, it missed the refractive index measured below the gap by 3% on average, while Abbe numbers were about a quarter too high, and absorption near the edge was often only half the measured."}, "notes": ["The onsets share the error of HSE06's gap. In our tests on 80 compounds of Cu or Ag, HSE06 missed the measured gap by 0.35 eV on average, and was usually too narrow.", "The remaining notes are on the crystal's structure and ground state.", "r²SCAN puts Cu's and Ag's filled d levels too high, so such a compound's gap is typically 1 to 2 eV too narrow, and can close."], "caution": "Some of these results are doubtful; see the notes after them.", "structure": {"cell": {"a": 6.324, "b": 9.93, "c": 5.996, "beta": 103.74}, "sites": [["K", "2a", 0, 0, 0], ["Ag", "2d", 0, 0.5, 0.5], ["Ag", "4g", 0, 0.3514, 0], ["Ag", "4h", 0, 0.1848, 0.5], ["F", "4i", 0.2383, 0, 0.7005], ["F", "8j", 0.2514, 0.321, 0.7692]], "relaxed_in": "r²SCAN", "starting_structure": "a calculated one from the Alexandria database"}, "values": {"refractive_index_at_long_wavelengths": 1.81, "electronic_permittivity": 3.29, "refractive_index_at_589_nm": 1.88, "refractive_index_at_589_nm_by_polarisation": {"nearly perpendicular to the ab plane": 1.87, "at 4° from a": 1.88, "along b": 1.9}, "birefringence_at_long_wavelengths": 0.024, "birefringence_at_589_nm": 0.026, "abbe_number": null, "onset_of_direct_absorption_at_1_per_μm_eV": 2.76, "onset_above_band_gap_eV": 0.74, "onset_of_direct_absorption_at_10_per_μm_eV": 3.82, "direct_absorption_at_589_nm_per_μm": 0.087, "efficiency_of_an_ideal_solar_cell_0.5_μm_thick_by_direct_absorption_percent": 8.4}, "ground_state": {"method": "r²SCAN", "program": "dft", "energy_above_hull_meV_per_atom": 32, "magnetic_order": "none"}, "notes_on_the_results": {"notes": ["Every transition is moved up by 1.30 eV, which makes the least direct gap 2.01 eV, as in HSE06. That is also its band gap.", "The transition across r²SCAN's least direct gap, at Γ, is forbidden or nearly so: its Kane energy 2|p|²/m is under 0.01 eV. No transition at that point up to 3.0 eV higher has a mean Kane energy of 1 eV.", "Direct absorption that is under 1 per μm, but can still matter in a thick piece, begins at the least direct gap of 2.01 eV.", "Some polarisation reaches 1 per μm at 2.70 eV, and at 3.00 eV all of them do, a spread of 0.30 eV. The first polarisation lies at 45° from a and the last at 37° from c, 85° apart.", "Up to 9 eV, the mean ε₂, smoothed by 0.1 eV, has a peak of 1.2 at 4.2 eV.", "Light of 589 nm lies above the direct gap, so the index there is the real part of a complex one, which we haven't tested and which can change fast with the wavelength. The mean index rises by 0.0658 from 656 to 486 nm, for an Abbe number of 13.5, which doesn't count, since the crystal absorbs at or near those wavelengths.", "Sunlight (AM1.5G) offers 14.3 mA/cm² above the band gap of 2.01 eV, of which a film 500 nm thick on a mirror, with no reflection at its front, absorbs 5.4. With only the radiative loss of a perfect absorber with that gap, a film's efficiency would be 8.4%. That is as uncertain as the absorption near the edge.", "The shift exceeds the gap that it corrects, so the strength of the absorption near the edge is uncertain."]}, "run_times": {"this_property": ["HSE06 single point with band energies (12 atoms, 84 k-points, bands at 6 k-points): 33 s on 16 vCPUs (Intel Xeon).", "r²SCAN single point with independent-particle optics (12 atoms, 192 k-points, 96-point k-mesh for the optics, 112 bands, k·p interpolation between the k-points): 86 s on 4 vCPUs (Intel Xeon).", "r²SCAN single point with independent-particle optics (12 atoms, 192 k-points, 1 k-point for the optics, 17 empty bands): 26 s on 4 vCPUs (Intel Xeon).", "Together these used 16 vCPU-minutes."]}}